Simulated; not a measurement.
{"series": "C2H2* → 2 CH* on Mo₃Si(110)", "what_changes": "the layer that covers the face", "about": "These values are gathered from the members' own records, and the series may have further members that aren't given here. A pair of members is compared in the methods that have both. The methods disagree on it if two put it in opposite orders, each by more than any stated margin, and it's otherwise too close to tell if one is within that margin. Signs are counted likewise. A percentage is null where the mean size is within the margin. Agreement between methods doesn't show that they're right.", "quantities": [{"quantity": "the top above the free molecule, in eV", "methods_and_checks": ["Plane-wave PAW DFT. rev-vdW-DF2 made the structures and vibrations, from starts that learned potentials proposed, and r²SCAN+rVV10, optB88-vdW and RPBE are single points on those structures. optB88-vdW is close kin to rev-vdW-DF2, so their agreement shows little. RPBE has no dispersion, so it binds large fragments too weakly, to the slab and to each other. A star marks what is adsorbed. Energies are electronic, with no zero-point energy unless they say so. PET-MAD ran with D3 dispersion. A covered cell keeps its whole layer, and no barrier to getting through that is counted. Against 15 barriers of small molecules on Ru, Rh, Ir and NiAl, derived from measurements (three are those of functionals that match molecular beams, one of them RPBE), the mean absolute error was 0.41 eV (46% of the mean size) in rev-vdW-DF2, 0.50 (55%) in r²SCAN+rVV10, 0.35 (39%) in optB88-vdW and 0.16 (18%) in RPBE. On average rev-vdW-DF2 put the 7 from the gas 0.56 eV (77%) too low, the 5 splittings on the surface 0.29 eV (31%) too low and the 3 recombinations 0.28 eV (22%) too high. In rev-vdW-DF2, 29 differences between them of over 0.2 eV (0.87 on average) were 58% off, and 86% had the right sign. So rev-vdW-DF2 missed our pass mark (0.2 eV and 25%, with differences under 50% off and 85% right in sign). RPBE met it. Trends between faces are barely tested. No measured case had a halogen, a precursor or a large ligand, or was on Mo or a silicide. That check is of clean faces. Among spectators only two values were checked, water's binding among O on Ru and CO's barrier to burning among O on Rh (with 0.44 of a layer, against the measured 0.5), and the mean absolute error was 0.18 eV (20% of the mean size) in rev-vdW-DF2, 0.33 (37%) in r²SCAN+rVV10, 0.18 (21%) in optB88-vdW and 0.27 (30%) in RPBE. These are too few for a pass."], "members": [{"member": "none", "rev-vdW-DF2": -1.34, "r²SCAN+rVV10": -1.35, "optB88-vdW": -1.18, "RPBE": -0.61}, {"member": "N*, 16 in the cell, or 11.8 a nm²", "note": "Its own record lists doubts. ", "r²SCAN+rVV10": -1.4, "optB88-vdW": -0.89, "RPBE": -0.42}, {"member": "Si*, 24 in the cell, or 17.7 a nm²", "note": "Its own record lists doubts.", "rev-vdW-DF2": -0.92, "r²SCAN+rVV10": -1.25, "optB88-vdW": -0.98, "RPBE": -0.27}]}]}